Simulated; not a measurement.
{"material": "amorphous SiO₂/largely crystalline HfO₂ with an oxide layer of 75% Nb and 25% Ta", "family": "dipole layers between amorphous silica and largely crystalline hafnia", "design": {"dopant": "Ta", "codopant": "Nb", "share": 75}, "added_cations_1e14_per_cm2": {"Nb": 5.44, "Ta": 1.81}, "method": "Learned potentials made this structure. NEP89 quenched the two films, and PET-MAD relaxed them, and then, with every mass set to 25 u, melted the middle of the stack at 5000 K, held it at 3200 K for 4.5 ps, cooled it to 1400 K in 9 ps and then to 100 K, and relaxed it. r²SCAN at 500 eV (PAW, Γ point, dipole correction) then relaxed it for up to 12 steps, towards 0.12 eV/Å. Atoms tagged 0 stayed where the potentials put them, and those tagged 2 moved as one body. The undoped stacks' and crystalline oxides' values were calculated beforehand in the DFT code, with the same PAW files. A threshold shift is the vacuum step of a blank, which is the same stack with a layer of HfO₂, less this stack's.", "check_against_measurements": "This method missed its check: for six elements, differences between mean shifts were 0.32 V off, where 0.25 was allowed and predicting no change gives 0.44. That supports a large change's direction, and not its size. The other quantities are unchecked. No measured shift was compared for Nb.", "limits": "There is no silicon channel, gate metal or fixed charge, and the layer was put at the interface by hand. The potentials have no explicit long-range electrostatics. PET-MAD's energies favour large dipoles more than r²SCAN's do, so it probably exaggerates differences between layers. The slab's free faces can set its gap. The melt's height is fixed by an assumed volume for each oxide, which the added thickness mostly repeats.", "note": "This is one small glass. Its step scatters from glass to glass by 0.6 to 1.2 V, depending on the layer, so only the mean of many is a prediction. A state's shares are as the DFT code divides it among the atoms, and another division would give other shares.", "zero_of_the_shifts": "The blank only adds HfO₂ to HfO₂, which should shift nothing, yet its vacuum step lies 0.26 ± 0.05 V from that of the stack with no layer, for an unknown cause. So the zero of these shifts is unsure by about that much, and those from the blank were mostly more negative than the measured ones.", "threshold_shift_of_all_cells_V": {"mean": -0.292, "standard_error": 0.065, "cells": 128, "mean_from_the_stack_with_no_layer": -0.027}, "r2SCAN": {"vacuum_step_hafnia_less_silica_eV": -1.585, "slab_gap_eV": 3.194, "highest_filled_state_shares": {"Si": 0.0, "O": 0.95, "Hf": 0.05, "Nb": 0.0, "Ta": 0.0}, "lowest_empty_state_shares": {"Si": 0.01, "O": 0.3, "Hf": 0.03, "Nb": 0.63, "Ta": 0.03}, "threshold_shift_V": -0.108, "largest_force_left_eV_per_angstrom": 0.107, "dopants": {"Nb": {"effective_coordination_number": 4.51, "oxygen_bond_angstrom": 1.913, "share_of_its_oxygens_on_Si": 0.32, "share_of_its_oxygens_on_Hf": 0.48}, "Ta": {"effective_coordination_number": 5.13, "oxygen_bond_angstrom": 1.943, "share_of_its_oxygens_on_Si": 0.3, "share_of_its_oxygens_on_Hf": 0.5}}, "Si_O_Si_bridges": 42, "oxygens_on_one_Si": 12, "O_O_bonds": 0}, "structure_from_the_learned_potentials": {"cell_angstrom": [10.5, 10.5, 30.0], "elements": "Si O O O O O Si O O O O O Si Si O Si O O O Si O O O Si O Si Si Si O O Si Si O Si Si Si O O O Si Si O Si O O Si O O O O O Si O Si O O O O Si O Si O Si O O O O O O O O O O O O O O O Hf Hf O O O O O Hf Hf Hf Hf O O O O O O O Hf O Hf Hf O Hf O Hf Hf O O O O O Hf O O O O O O Hf O O O Hf O O Hf Hf O Hf O O Hf O Hf Hf O Hf O O O O O O Hf Hf O O O O O O O Nb Ta O O Nb O O O O Ta O Nb Nb O O Nb O O O O Nb", "tags": "1101111100111111100001001000011101100010000010000010101010100010111001111112221212212121112122112122222122211121121221121211111222122122111222111111111111111111111111111111", "positions_angstrom": [[10.374, 2.312, 11.776], [0.866, 5.857, 13.157], [5.498, 1.942, 7.895], [5.395, 7.909, 12.004], [5.159, 3.819, 15.221], [3.642, 6.842, 10.47], [2.345, 6.481, 9.57], [2.618, 9.013, 17.003], [8.62, 5.064, 6.795], [3.021, 6.167, 8.101], [3.106, 0.014, 12.07], [7.597, 5.661, 11.802], [6.228, 8.862, 10.994], [6.601, 5.144, 12.935], [3.248, 6.802, 13.078], [6.35, 10.408, 15.864], [5.114, 5.287, 12.268], [2.45, 4.68, 5.892], [6.457, 4.384, 8.124], [3.416, 8.642, 6.356], [3.221, 0.674, 7.535], [8.233, 6.019, 9.312], [1.993, 8.897, 7.152], [6.089, 3.212, 7.072], [9.881, 6.586, 11.224], [8.752, 9.887, 7.417], [2.376, 6.126, 6.586], [6.188, 8.374, 7.907], [5.011, 3.895, 6.069], [4.001, 1.498, 10.032], [2.237, 5.946, 13.999], [4.389, 0.881, 11.521], [9.232, 0.253, 6.118], [8.331, 6.672, 10.798], [0.415, 5.429, 11.655], [0.744, 7.982, 7.678], [3.233, 3.182, 7.888], [9.786, 8.64, 7.59], [1.188, 7.588, 9.211], [7.53, 5.58, 7.911], [8.826, 3.444, 6.696], [0.48, 1.343, 7.735], [0.002, 1.269, 6.175], [3.533, 9.895, 5.326], [1.582, 5.37, 10.508], [3.462, 3.5, 6.288], [7.404, 2.807, 6.225], [4.726, 8.61, 7.289], [8.807, 0.345, 8.736], [3.287, 2.171, 5.381], [6.929, 9.053, 15.152], [3.953, 1.818, 8.436], [1.125, 1.685, 12.572], [2.821, 0.724, 5.928], [2.727, 4.348, 14.135], [9.991, 2.781, 5.768], [6.967, 3.56, 13.179], [9.069, 2.975, 8.238], [4.34, 6.691, 11.924], [6.768, 6.92, 7.489], [9.789, 1.638, 8.795], [0.836, 6.633, 6.748], [2.002, 0.451, 13.204], [7.237, 9.408, 7.243], [5.734, 10.404, 11.398], [10.403, 1.818, 10.252], [10.32, 3.924, 11.794], [3.229, 7.18, 5.675], [1.272, 0.677, 5.414], [7.738, 8.189, 10.951], [6.789, 5.995, 14.296], [5.854, 8.687, 9.443], [0.837, 8.677, 20.759], [1.018, 5.13, 20.756], [9.138, 1.766, 21.006], [10.047, 5.389, 24.625], [1.99, 5.395, 24.664], [7.558, 3.646, 22.856], [10.122, 0.363, 17.285], [0.842, 0.139, 24.245], [10.314, 8.961, 16.708], [10.084, 3.638, 22.668], [1.991, 8.888, 24.665], [5.911, 5.103, 18.155], [4.791, 5.401, 24.606], [10.059, 10.437, 20.586], [3.422, 8.893, 23.13], [9.88, 3.627, 20.469], [2.641, 3.695, 20.449], [3.477, 8.937, 20.91], [4.793, 1.9, 24.608], [8.727, 8.937, 21.002], [10.084, 7.14, 22.668], [4.833, 7.145, 22.648], [9.331, 0.48, 15.261], [6.662, 6.825, 20.091], [8.675, 5.396, 23.152], [1.027, 2.676, 19.966], [8.674, 1.896, 23.152], [0.842, 7.141, 24.247], [7.56, 7.148, 22.857], [6.083, 0.149, 24.24], [4.792, 8.898, 24.604], [2.17, 8.896, 19.198], [0.843, 3.64, 24.247], [2.304, 0.141, 22.847], [4.832, 3.644, 22.652], [7.036, 0.118, 17.313], [6.292, 2.624, 17.427], [3.689, 5.5, 20.955], [6.084, 3.647, 24.24], [3.737, 3.412, 18.82], [7.098, 7.79, 17.545], [7.232, 5.398, 24.669], [3.479, 1.898, 21.064], [2.306, 3.644, 22.85], [10.047, 8.897, 24.624], [7.529, 8.763, 19.259], [9.8, 4.761, 18.682], [1.993, 1.89, 24.664], [6.262, 1.242, 19.952], [6.084, 7.148, 24.237], [8.87, 5.472, 20.99], [1.118, 7.239, 18.598], [10.49, 6.818, 20.53], [4.759, 7.187, 20.485], [0.807, 10.422, 18.964], [3.423, 1.893, 23.133], [7.234, 1.9, 24.674], [7.556, 0.15, 22.858], [7.738, 5.508, 19.023], [7.231, 8.9, 24.67], [3.422, 5.396, 23.132], [4.63, 0.293, 20.507], [2.303, 7.143, 22.845], [8.674, 8.899, 23.151], [5.812, 9.144, 20.12], [4.528, 2.113, 12.639], [8.235, 5.624, 16.878], [4.831, 0.146, 22.651], [10.051, 1.89, 24.621], [10.082, 0.137, 22.665], [10.149, 6.995, 17.159], [9.536, 4.072, 16.77], [2.829, 1.115, 14.447], [3.711, 2.304, 16.369], [9.036, 7.496, 15.261], [2.17, 6.895, 15.318], [6.647, 1.137, 14.804], [0.378, 5.338, 16.295], [3.547, 0.225, 18.707], [3.883, 2.864, 14.354], [7.139, 7.253, 15.725], [9.0, 3.253, 14.99], [8.798, 9.35, 13.106], [7.976, 2.193, 13.967], [1.376, 1.012, 16.657], [3.442, 5.324, 16.969], [8.736, 10.48, 18.976], [9.218, 2.186, 17.634], [3.475, 7.21, 16.738], [9.084, 7.245, 18.977], [4.712, 3.961, 17.352], [7.403, 1.814, 18.599], [7.797, 3.505, 19.491], [4.746, 10.294, 15.986], [9.802, 9.308, 14.485], [3.816, 7.495, 18.692], [1.069, 9.741, 13.746], [9.015, 1.732, 12.478], [5.072, 7.303, 15.911], [3.156, 0.492, 16.838]]}, "structure_after_r2SCAN": {"cell_angstrom": [10.5, 10.5, 30.0], "elements": "Si O O O O O Si O O O O O Si Si O Si O O O Si O O O Si O Si Si Si O O Si Si O Si Si Si O O O Si Si O Si O O Si O O O O O Si O Si O O O O Si O Si O Si O O O O O O O O O O O O O O O Hf Hf O O O O O Hf Hf Hf Hf O O O O O O O Hf O Hf Hf O Hf O Hf Hf O O O O O Hf O O O O O O Hf O O O Hf O O Hf Hf O Hf O O Hf O Hf Hf O Hf O O O O O O Hf Hf O O O O O O O Nb Ta O O Nb O O O O Ta O Nb Nb O O Nb O O O O Nb", "tags": "1101111100111111100001001000011101100010000010000010101010100010111001111112221212212121112122112122222122211121121221121211111222122122111222111111111111111111111111111111", "positions_angstrom": [[10.462, 2.363, 11.719], [0.887, 5.95, 13.067], [5.498, 1.942, 7.895], [5.44, 7.898, 12.01], [5.178, 3.858, 14.935], [3.641, 6.92, 10.469], [2.367, 6.517, 9.558], [2.56, 9.131, 16.706], [8.62, 5.064, 6.795], [3.021, 6.167, 8.101], [3.099, -0.063, 11.976], [7.669, 5.611, 11.726], [6.263, 8.85, 10.989], [6.626, 5.045, 12.79], [3.337, 6.732, 13.092], [6.379, 10.394, 15.764], [5.158, 5.263, 12.104], [2.45, 4.68, 5.892], [6.457, 4.384, 8.124], [3.416, 8.642, 6.356], [3.221, 0.674, 7.535], [8.282, 6.019, 9.27], [1.993, 8.897, 7.152], [6.089, 3.212, 7.072], [9.922, 6.621, 11.15], [8.752, 9.887, 7.417], [2.376, 6.126, 6.586], [6.188, 8.374, 7.907], [5.011, 3.895, 6.069], [3.997, 1.467, 10.008], [2.215, 5.963, 13.961], [4.386, 0.822, 11.466], [9.232, 0.253, 6.118], [8.37, 6.664, 10.749], [0.452, 5.468, 11.589], [0.744, 7.982, 7.678], [3.233, 3.182, 7.888], [9.786, 8.64, 7.59], [1.202, 7.612, 9.21], [7.53, 5.58, 7.911], [8.826, 3.444, 6.696], [0.48, 1.343, 7.735], [0.002, 1.269, 6.175], [3.533, 9.895, 5.326], [1.626, 5.375, 10.461], [3.462, 3.5, 6.288], [7.404, 2.807, 6.225], [4.726, 8.61, 7.289], [8.807, 0.345, 8.736], [3.287, 2.171, 5.381], [7.137, 9.128, 15.045], [3.953, 1.818, 8.436], [1.257, 1.777, 12.487], [2.821, 0.724, 5.928], [2.652, 4.349, 14.081], [9.991, 2.781, 5.768], [6.952, 3.456, 12.974], [9.069, 2.975, 8.238], [4.38, 6.686, 11.891], [6.768, 6.92, 7.489], [9.789, 1.638, 8.795], [0.836, 6.633, 6.748], [1.987, 0.429, 13.075], [7.237, 9.408, 7.243], [5.752, 10.388, 11.38], [10.474, 1.836, 10.212], [10.378, 3.966, 11.748], [3.229, 7.18, 5.675], [1.272, 0.677, 5.414], [7.765, 8.166, 10.926], [6.826, 5.894, 14.159], [5.867, 8.673, 9.445], [0.877, 8.843, 20.463], [1.055, 5.32, 20.467], [9.142, 1.956, 20.627], [10.045, 5.577, 24.29], [1.988, 5.583, 24.329], [7.556, 3.835, 22.521], [10.174, 0.517, 16.991], [0.84, 0.327, 23.91], [10.218, 9.094, 16.41], [10.082, 3.827, 22.333], [1.989, 9.076, 24.33], [6.101, 5.189, 17.664], [4.789, 5.589, 24.271], [10.095, 10.589, 20.276], [3.42, 9.082, 22.795], [9.941, 3.836, 20.143], [2.697, 3.881, 20.124], [3.51, 9.119, 20.6], [4.791, 2.088, 24.273], [8.734, 9.133, 20.654], [10.082, 7.329, 22.333], [4.83, 7.334, 22.313], [9.28, 0.662, 15.044], [6.667, 6.945, 19.796], [8.673, 5.585, 22.817], [1.075, 2.895, 19.594], [8.672, 2.085, 22.817], [0.84, 7.33, 23.912], [7.558, 7.337, 22.522], [6.08, 0.337, 23.905], [4.789, 9.086, 24.269], [2.213, 9.056, 18.912], [0.841, 3.828, 23.912], [2.302, 0.329, 22.512], [4.829, 3.832, 22.317], [6.95, 0.006, 17.282], [6.361, 2.629, 17.253], [3.714, 5.692, 20.622], [6.082, 3.836, 23.904], [3.86, 3.612, 18.535], [7.086, 7.716, 17.322], [7.229, 5.586, 24.334], [3.491, 2.066, 20.731], [2.304, 3.832, 22.515], [10.045, 9.085, 24.289], [7.538, 8.996, 18.846], [9.865, 5.0, 18.373], [1.991, 2.078, 24.329], [6.348, 1.419, 19.81], [6.082, 7.336, 23.902], [8.905, 5.682, 20.657], [1.202, 7.36, 18.309], [10.512, 6.998, 20.211], [4.812, 7.373, 20.192], [0.851, 10.559, 18.666], [3.421, 2.081, 22.798], [7.232, 2.088, 24.339], [7.554, 0.338, 22.523], [7.802, 5.783, 18.661], [7.229, 9.088, 24.335], [3.42, 5.584, 22.797], [4.664, 0.465, 20.18], [2.301, 7.332, 22.51], [8.672, 9.087, 22.816], [5.859, 9.306, 19.815], [4.502, 2.078, 12.542], [8.424, 5.816, 16.533], [4.828, 0.335, 22.316], [10.049, 2.078, 24.286], [10.08, 0.325, 22.33], [10.334, 7.105, 16.817], [9.64, 4.181, 16.508], [2.864, 1.014, 14.334], [3.793, 2.354, 16.152], [9.085, 7.551, 14.845], [2.114, 7.039, 15.205], [6.666, 1.172, 14.776], [0.521, 5.355, 15.974], [3.57, 0.325, 18.408], [3.842, 2.873, 14.198], [7.221, 7.233, 15.48], [8.89, 3.404, 14.81], [8.591, 9.657, 12.852], [8.011, 2.16, 13.862], [1.397, 1.216, 16.4], [3.61, 5.466, 16.65], [8.806, 10.696, 18.68], [9.298, 2.336, 17.407], [3.597, 7.324, 16.465], [9.169, 7.483, 18.617], [4.852, 4.008, 17.035], [7.528, 1.996, 18.498], [7.859, 3.742, 19.182], [4.776, 10.257, 15.796], [9.594, 9.428, 14.215], [3.893, 7.687, 18.372], [0.913, 9.811, 13.533], [9.127, 1.764, 12.412], [5.162, 7.448, 15.562], [3.138, 0.506, 16.515]]}, "run_times": ["melt and quench of 2 cells with the learned potential PET-MAD, 64 runs (172 atoms): 2,526 to 6,703 s each on 4 vCPUs (AMD EPYC, Intel Xeon).", "r²SCAN relaxation, 128 runs (172 atoms): 105 to 1,336 s each on 16 vCPUs (AMD EPYC, Intel Xeon).", "HSE06 single point, 4 runs (172 atoms): 536 to 884 s each on 16 vCPUs (AMD EPYC)."]}